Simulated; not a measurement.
{"formula": "Co4AsP3", "space_group": "Pm", "property": "band gap", "method": {"name": "HSE06, without phonons or spin–orbit coupling", "program": "dft", "known_error": "In our tests HSE06 closed several narrow gaps, of up to 0.3 eV, and an optical one of 0.75 eV. A zero can also be false where the real crystal has a lower symmetry."}, "notes": ["The run keeps the crystal's symmetry, so it could miss a gap that needs orbitals or charges to order.", "The remaining notes are on the crystal's structure and ground state.", "r²SCAN puts the magnetic metals Cr, Fe and Co too low in energy beside many of their compounds, so one that has been made can seem unstable, most of all where that element is among its competing phases."], "caution": "The crystal's structure or ground state is in some doubt; see the notes after the results.", "structure": {"cell": {"a": 5.063, "b": 3.306, "c": 5.638, "beta": 90.12}, "sites": [["Co", "1a", 0, 0, 0], ["Co", "1a", 0.4925, 0, 0.0872], ["Co", "1b", -0.0015, 0.5, 0.6137], ["Co", "1b", 0.4841, 0.5, 0.5094], ["As", "1a", 0.8015, 0, 0.3855], ["P", "1a", 0.3, 0, 0.7209], ["P", "1b", 0.1965, 0.5, 0.2153], ["P", "1b", 0.6913, 0.5, 0.8827]], "relaxed_in": "r²SCAN", "starting_structure": "a calculated one from the Open Quantum Materials Database"}, "values": {"band_gap_eV": 0.0, "sizes_of_the_largest_moments_within_atomic_spheres_μB": {"Co": 0.87}}, "ground_state": {"method": "r²SCAN", "program": "dft", "energy_above_hull_meV_per_atom": 43, "band_gap_eV": 0.0, "magnetic_order": "ferromagnetic"}, "notes_on_the_results": {"notes": ["Neither spin has a gap at the Fermi level in HSE06.", "The remaining notes are on the crystal's structure and ground state.", "DFT often gives a metal weak moments that the real one lacks, so this one's may not be real."]}, "run_times": {"this_property": ["HSE06 single point with band energies (8 atoms, 160 k-points, bands at 9 k-points, spin-polarised): 81 s on 16 vCPUs (AMD EPYC).", "HSE06 single point (8 atoms, 160 k-points, spin-polarised): 2.1 min on 16 vCPUs (Intel Xeon).", "Together these used 55 vCPU-minutes."]}}